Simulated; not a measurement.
{"formula": "Fe2Sb3Se", "space_group": "Pm", "property": "magnetic ground state among collinear orders", "method": {"name": "r²SCAN", "program": "dft", "known_error": "On metals of V to Ni other than oxides and halides in our tests, it told rightly whether a magnet has a net moment or is an antiferromagnet in 82 of 96, made strong magnets' net moments 14% too large on average, and gave moments to 13 of 22 that have no magnetic order. Its competing phases and elements may have used any of our builds. Put on one zero, their energies agreed within 0.13 meV per atom in nine of ten, but about one magnetic run in fifty ended in another state."}, "notes": ["The moments are spins alone, and a site's is that within a sphere whose radius is about 0.4 of its atom's shortest bond.", "A label such as Fe1 counts that element's sites, in the structure's order.", "The values with spin–orbit coupling rest on a further run, with no atom moved and the spins started along c. All the others leave it out.", "Moments that are too large can reverse the polarisation's sign, as they do in iron.", "In our tests r²SCAN made most magnetic metals' net moments too large, a few by over half. A weak moment can be several times too large, and even a large one may not be real.", "r²SCAN puts the magnetic metals Cr, Fe and Co too low in energy beside many of their compounds, so this crystal's energy above the hull may be too high."], "caution": "Some of these results are doubtful; see the notes after them.", "values": {"magnetic_order": "ferrimagnetic", "kind_of_order_is_decided_in_this_method": true, "net_moment_μB_per_formula_unit": 0.08, "magnetisation_T": 0.007, "site_moments_μB": {"Fe1": -1.79, "Fe2": 1.88}, "spin_polarisation_at_fermi_level_percent": -35, "with_spin_orbit": {"sizes_of_spin_moments_μB": {"Fe": {"from": 1.77, "to": 1.88}}, "net_spin_moment_μB_per_formula_unit": 0.1}, "without_it_on_the_same_k_points": {"sizes_of_spin_moments_μB": {"Fe": {"from": 1.77, "to": 1.89}}, "net_spin_moment_μB_per_formula_unit": 0.11}, "list_of_orders": [{"order": "the ground state's order (spins opposed in none of the Fe1–Fe1 pairs at 3.46 Å, all of the Fe1–Fe2 pairs at 4.32 Å and all at 4.60 Å)", "energy_meV_per_magnetic_atom": -53}, {"order": "spins opposed in none of the Fe1–Fe1 pairs at 3.46 Å, none of the Fe1–Fe2 pairs at 4.32 Å and all at 4.60 Å", "energy_meV_per_magnetic_atom": -32}, {"order": "spins opposed in none of the Fe1–Fe1 pairs at 3.46 Å, none of the Fe1–Fe2 pairs at 4.32 Å and half at 4.60 Å", "energy_meV_per_magnetic_atom": -27}, {"order": "parallel spins", "energy_meV_per_magnetic_atom": 0}, {"order": "spins opposed in all of the Fe1–Fe1 pairs at 3.46 Å, half of the Fe1–Fe2 pairs at 4.32 Å and half at 4.60 Å", "energy_meV_per_magnetic_atom": 15.1}]}, "structure": {"cell": {"a": 5.452, "b": 3.463, "c": 6.394, "beta": 91.58}, "sites": [["Fe", "1a", 0, 0, 0], ["Fe", "1b", 0.4731, 0.5, 0.4808], ["Sb", "1a", 0.1792, 0, 0.6372], ["Sb", "1a", 0.7827, 0, 0.3457], ["Sb", "1b", 0.6853, 0.5, 0.8505], ["Se", "1b", 0.286, 0.5, 0.1298]], "relaxed_in": "r²SCAN", "starting_structure": "a calculated one from the Open Quantum Materials Database"}, "ground_state": {"method": "r²SCAN", "program": "dft", "energy_above_hull_meV_per_atom": 121}, "notes_on_the_results": {"notes": ["By their coarse meshes of k-points, the list's energies can be several meV off.", "The polarisation is averaged over about 0.1 eV, and is negative since it favours the minority spin.", "Spins are parallel out to 3.46 Å, and opposed in all of the Fe1–Fe2 pairs at 4.32 Å and in all at 4.60 Å.", "This is the lowest state found from 25 collinear starts. The list's distances and energies, per Fe, are from rougher runs with fewer k-points, on one structure close to the final one. With the two compared states relaxed and with the full k-points, this state lies 24 meV per Fe below parallel spins. The list leaves out further states, from −17.5 up."]}}